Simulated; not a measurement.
{"material": "amorphous SiO₂/largely crystalline HfO₂ with an oxide layer of 50% Hg and 50% Sn", "family": "dipole layers between amorphous silica and largely crystalline hafnia", "design": {"dopant": "Hg", "codopant": "Sn", "share": 50}, "added_cations_1e14_per_cm2": {"Hg": 3.63, "Sn": 3.63}, "method": "Learned potentials made this structure. NEP89 quenched the two films, and PET-MAD relaxed them, and then, with every mass set to 25 u, melted the middle of the stack at 5000 K, held it at 3200 K for 4.5 ps, cooled it to 1400 K in 9 ps and then to 100 K, and relaxed it. r²SCAN at 500 eV (PAW, Γ point, dipole correction) then relaxed it for up to 12 steps, towards 0.12 eV/Å. Atoms tagged 0 stayed where the potentials put them, and those tagged 2 moved as one body. The undoped stacks' and crystalline oxides' values were calculated beforehand in the DFT code, with the same PAW files. A threshold shift is the vacuum step of a blank, which is the same stack with a layer of HfO₂, less this stack's.", "check_against_measurements": "This method missed its check: for six elements, differences between mean shifts were 0.32 V off, where 0.25 was allowed and predicting no change gives 0.44. That supports a large change's direction, and not its size. The other quantities are unchecked. No measured shift was compared for Hg. No measured shift was compared for Sn.", "limits": "There is no silicon channel, gate metal or fixed charge, and the layer was put at the interface by hand. The potentials have no explicit long-range electrostatics. PET-MAD's energies favour large dipoles more than r²SCAN's do, so it probably exaggerates differences between layers. The slab's free faces can set its gap. The melt's height is fixed by an assumed volume for each oxide, which the added thickness mostly repeats.", "note": "This is one small glass. Its step scatters from glass to glass by 0.6 to 1.2 V, depending on the layer, so only the mean of many is a prediction. A state's shares are as the DFT code divides it among the atoms, and another division would give other shares.", "zero_of_the_shifts": "The blank only adds HfO₂ to HfO₂, which should shift nothing, yet its vacuum step lies 0.26 ± 0.05 V from that of the stack with no layer, for an unknown cause. So the zero of these shifts is unsure by about that much, and those from the blank were mostly more negative than the measured ones.", "threshold_shift_of_all_cells_V": {"mean": -0.387, "standard_error": 0.074, "cells": 104, "mean_from_the_stack_with_no_layer": -0.126}, "r2SCAN": {"vacuum_step_hafnia_less_silica_eV": -0.514, "slab_gap_eV": 2.031, "highest_filled_state_shares": {"O": 0.96, "Si": 0.0, "Hf": 0.04, "Hg": 0.0, "Sn": 0.0}, "lowest_empty_state_shares": {"O": 0.52, "Si": 0.05, "Hf": 0.03, "Hg": 0.2, "Sn": 0.2}, "threshold_shift_V": -1.392, "largest_force_left_eV_per_angstrom": 0.053, "dopants": {"Hg": {"effective_coordination_number": 2.01, "oxygen_bond_angstrom": 2.009, "share_of_its_oxygens_on_Si": 0.88, "share_of_its_oxygens_on_Hf": 0.38}, "Sn": {"effective_coordination_number": 4.59, "oxygen_bond_angstrom": 2.015, "share_of_its_oxygens_on_Si": 0.67, "share_of_its_oxygens_on_Hf": 0.44}}, "Si_O_Si_bridges": 34, "oxygens_on_one_Si": 28, "O_O_bonds": 0}, "structure_from_the_learned_potentials": {"cell_angstrom": [10.5, 10.5, 29.0], "elements": "O O O O O Si O Si O O O O Si O Si O Si O Si O O O O Si O Si Si Si O Si O O O Si O Si Si O Si Si O O Si O O Si O Si O O O O O O O Si Si O O O O Si O O O O O O Si O O Si O Hf O O O O Hf Hf O O Hf O O Hf O O Hf O Hf O O O O O Hf O Hf O O O O O O O Hf O O O Hf Hf Hf O O Hf O Hf Hf O O O Hf Hf Hf O O O O O O Hf Hf Hf O O Hf O O O O O O Hf Hg Hg O Sn Sn O Hg Sn O O O Hg O O O O Sn O O O", "tags": "00010111010101100110000000010110111000000010110111001100010111111011110112222121121122112121222212112222122121122112121222111122211211121111121211111111111111111111", "positions_angstrom": [[1.98, 3.914, 7.77], [7.871, 2.614, 7.888], [5.545, 5.747, 6.392], [5.404, 8.485, 10.422], [4.013, 0.08, 5.812], [9.324, 7.846, 11.463], [3.308, 5.868, 9.46], [2.614, 9.857, 13.346], [9.98, 6.447, 5.011], [1.284, 2.609, 12.197], [4.756, 4.007, 8.16], [6.991, 0.491, 11.778], [0.583, 4.335, 8.5], [7.308, 9.837, 9.344], [3.982, 8.826, 11.175], [0.914, 9.46, 8.75], [7.845, 2.907, 6.273], [3.987, 2.974, 12.812], [2.067, 10.452, 9.287], [8.814, 4.104, 5.752], [8.344, 1.584, 5.438], [6.611, 7.559, 8.07], [1.002, 4.284, 5.357], [5.262, 9.753, 6.428], [1.362, 9.98, 6.236], [8.335, 0.04, 5.96], [10.143, 5.045, 5.851], [6.923, 6.96, 16.724], [5.351, 8.254, 5.805], [5.635, 10.347, 17.218], [7.564, 7.868, 15.475], [2.798, 0.661, 8.064], [7.455, 7.362, 18.14], [7.997, 10.498, 10.642], [3.205, 3.312, 10.301], [9.176, 7.733, 5.649], [5.084, 4.227, 6.59], [10.095, 8.07, 6.946], [2.203, 3.553, 6.182], [0.196, 9.522, 7.301], [6.27, 3.27, 6.022], [4.989, 9.603, 8.015], [2.658, 3.339, 11.831], [9.394, 0.018, 7.215], [8.959, 1.242, 10.129], [4.15, 4.487, 9.588], [2.123, 1.965, 5.877], [1.201, 2.931, 16.823], [9.22, 9.561, 11.284], [6.046, 5.768, 13.351], [6.756, 10.362, 6.3], [8.835, 9.25, 5.031], [3.132, 9.543, 10.034], [3.294, 7.498, 11.733], [10.26, 2.956, 8.673], [2.582, 0.539, 6.465], [6.294, 7.138, 6.522], [4.036, 9.903, 12.451], [7.734, 7.048, 5.841], [0.516, 2.339, 15.483], [8.224, 3.718, 10.224], [0.659, 0.93, 14.742], [2.193, 0.714, 14.194], [10.093, 0.778, 18.32], [1.324, 1.085, 10.115], [10.331, 5.324, 7.453], [2.61, 4.941, 12.35], [0.732, 4.982, 9.973], [8.8, 2.623, 9.205], [5.35, 4.636, 10.682], [3.7, 4.014, 5.774], [6.075, 8.846, 8.973], [2.031, 1.744, 17.57], [1.828, 7.372, 22.462], [5.326, 0.689, 23.989], [0.078, 1.002, 22.163], [5.325, 3.496, 23.927], [1.25, 4.997, 19.83], [8.829, 2.122, 22.457], [8.246, 1.18, 18.576], [3.579, 6.45, 18.371], [1.826, 0.689, 23.984], [6.842, 3.789, 19.974], [5.421, 5.064, 20.077], [5.33, 8.749, 23.936], [5.329, 7.373, 22.466], [2.028, 4.236, 16.46], [0.381, 10.219, 15.867], [3.579, 10.038, 23.561], [2.12, 7.288, 20.314], [0.08, 10.04, 23.559], [5.36, 6.757, 16.484], [3.578, 1.003, 22.169], [8.828, 5.936, 23.987], [5.323, 5.935, 23.989], [7.082, 8.781, 21.984], [1.239, 10.201, 17.98], [0.078, 6.255, 22.167], [3.378, 5.331, 19.998], [5.413, 2.259, 20.235], [1.826, 5.936, 23.982], [3.578, 6.256, 22.167], [1.824, 3.496, 23.922], [7.077, 6.257, 22.174], [4.784, 1.141, 17.687], [3.571, 3.526, 21.972], [0.075, 4.785, 23.552], [0.367, 8.65, 18.717], [0.078, 8.776, 21.981], [7.518, 3.203, 18.069], [3.649, 1.828, 19.15], [3.574, 4.786, 23.553], [5.327, 2.121, 22.46], [7.638, 10.274, 19.719], [3.63, 3.809, 18.602], [7.079, 10.039, 23.565], [8.873, 4.816, 19.677], [1.827, 2.121, 22.453], [3.599, 8.479, 19.377], [1.831, 8.747, 23.931], [8.827, 3.497, 23.926], [0.073, 3.527, 21.968], [7.801, 6.184, 14.109], [3.809, 8.107, 15.89], [3.822, 4.945, 16.819], [8.789, 2.309, 20.307], [7.076, 3.53, 21.974], [7.078, 1.007, 22.176], [8.83, 8.748, 23.939], [10.033, 0.854, 13.56], [10.412, 3.382, 17.788], [7.076, 4.786, 23.558], [7.055, 8.448, 19.815], [0.052, 6.871, 19.504], [8.81, 7.489, 20.374], [8.833, 0.69, 23.986], [0.152, 3.321, 19.916], [2.79, 10.365, 19.39], [1.812, 2.28, 20.292], [5.223, 7.693, 20.383], [7.642, 5.525, 16.221], [3.587, 8.779, 21.979], [5.105, 9.613, 15.867], [8.829, 7.375, 22.467], [5.482, 1.712, 12.226], [6.82, 5.973, 10.481], [10.107, 6.264, 17.663], [0.387, 0.796, 11.772], [4.267, 4.966, 13.775], [1.428, 9.704, 12.272], [9.109, 9.181, 15.775], [1.939, 6.317, 10.862], [9.042, 4.694, 13.922], [3.347, 6.188, 15.118], [8.702, 7.478, 12.926], [8.924, 4.073, 12.054], [8.345, 7.271, 10.321], [4.787, 3.972, 15.415], [7.217, 0.243, 17.053], [0.348, 7.368, 11.348], [8.867, 4.746, 17.658], [2.749, 8.776, 17.393], [2.722, 8.673, 14.388], [5.405, 9.23, 18.445]]}, "structure_after_r2SCAN": {"cell_angstrom": [10.5, 10.5, 29.0], "elements": "O O O O O Si O Si O O O O Si O Si O Si O Si O O O O Si O Si Si Si O Si O O O Si O Si Si O Si Si O O Si O O Si O Si O O O O O O O Si Si O O O O Si O O O O O O Si O O Si O Hf O O O O Hf Hf O O Hf O O Hf O O Hf O Hf O O O O O Hf O Hf O O O O O O O Hf O O O Hf Hf Hf O O Hf O Hf Hf O O O Hf Hf Hf O O O O O O Hf Hf Hf O O Hf O O O O O O Hf Hg Hg O Sn Sn O Hg Sn O O O Hg O O O O Sn O O O", "tags": "00010111010101100110000000010110111000000010110111001100010111111011110112222121121122112121222212112222122121122112121222111122211211121111121211111111111111111111", "positions_angstrom": [[1.98, 3.914, 7.77], [7.871, 2.614, 7.888], [5.545, 5.747, 6.392], [5.401, 8.484, 10.415], [4.013, 0.08, 5.812], [9.353, 7.846, 11.507], [3.33, 5.857, 9.493], [2.687, 9.835, 13.394], [9.98, 6.447, 5.011], [1.406, 2.563, 12.242], [4.756, 4.007, 8.16], [7.032, 0.445, 11.801], [0.583, 4.335, 8.5], [7.319, 9.818, 9.35], [3.99, 8.831, 11.181], [0.914, 9.46, 8.75], [7.845, 2.907, 6.273], [4.092, 2.99, 12.833], [2.065, 10.451, 9.29], [8.814, 4.104, 5.752], [8.344, 1.584, 5.438], [6.611, 7.559, 8.07], [1.002, 4.284, 5.357], [5.262, 9.753, 6.428], [1.362, 9.98, 6.236], [8.335, 0.04, 5.96], [10.143, 5.045, 5.851], [6.954, 6.933, 16.769], [5.351, 8.254, 5.805], [5.63, 10.35, 17.248], [7.605, 7.891, 15.565], [2.798, 0.661, 8.064], [7.421, 7.225, 18.234], [8.033, 10.477, 10.639], [3.267, 3.302, 10.327], [9.176, 7.733, 5.649], [5.084, 4.227, 6.59], [10.095, 8.07, 6.946], [2.203, 3.553, 6.182], [0.196, 9.522, 7.301], [6.27, 3.27, 6.022], [4.989, 9.603, 8.015], [2.752, 3.331, 11.867], [9.394, 0.018, 7.215], [8.938, 1.239, 10.104], [4.186, 4.485, 9.603], [2.123, 1.965, 5.877], [1.192, 2.906, 16.868], [9.265, 9.554, 11.28], [6.055, 5.78, 13.384], [6.756, 10.362, 6.3], [8.835, 9.25, 5.031], [3.137, 9.564, 10.048], [3.31, 7.497, 11.733], [10.26, 2.956, 8.673], [2.582, 0.539, 6.465], [6.294, 7.138, 6.522], [4.079, 9.902, 12.456], [7.734, 7.048, 5.841], [0.532, 2.296, 15.521], [8.239, 3.725, 10.218], [0.714, 0.89, 14.785], [2.251, 0.692, 14.235], [10.04, 0.71, 18.184], [1.305, 1.075, 10.124], [10.331, 5.324, 7.453], [2.664, 4.928, 12.384], [0.755, 4.985, 9.969], [8.801, 2.617, 9.204], [5.41, 4.629, 10.664], [3.7, 4.014, 5.774], [6.077, 8.846, 8.974], [2.033, 1.741, 17.631], [1.848, 7.391, 22.5], [5.345, 0.708, 24.027], [0.097, 1.022, 22.201], [5.344, 3.515, 23.965], [1.285, 5.026, 19.864], [8.848, 2.141, 22.494], [8.252, 1.189, 18.592], [3.606, 6.453, 18.359], [1.845, 0.708, 24.022], [6.861, 3.807, 20.023], [5.445, 5.076, 20.108], [5.349, 8.768, 23.973], [5.349, 7.392, 22.504], [2.03, 4.201, 16.486], [0.458, 10.162, 15.877], [3.598, 10.057, 23.599], [2.17, 7.305, 20.341], [0.099, 10.059, 23.597], [5.406, 6.734, 16.461], [3.597, 1.023, 22.207], [8.848, 5.956, 24.024], [5.343, 5.955, 24.027], [7.102, 8.8, 22.022], [1.265, 10.197, 18.025], [0.097, 6.275, 22.205], [3.41, 5.377, 20.044], [5.441, 2.274, 20.269], [1.846, 5.955, 24.02], [3.597, 6.275, 22.204], [1.844, 3.516, 23.96], [7.097, 6.276, 22.212], [4.77, 1.13, 17.742], [3.591, 3.545, 22.01], [0.095, 4.804, 23.589], [0.398, 8.651, 18.767], [0.097, 8.796, 22.019], [7.527, 3.246, 18.104], [3.66, 1.834, 19.224], [3.594, 4.805, 23.591], [5.346, 2.141, 22.498], [7.68, 10.242, 19.705], [3.637, 3.817, 18.658], [7.099, 10.058, 23.603], [8.918, 4.826, 19.748], [1.846, 2.14, 22.491], [3.628, 8.514, 19.437], [1.851, 8.766, 23.968], [8.846, 3.517, 23.963], [0.092, 3.546, 22.006], [7.807, 6.218, 14.151], [3.828, 8.078, 15.974], [3.807, 4.906, 16.888], [8.821, 2.296, 20.319], [7.096, 3.549, 22.012], [7.098, 1.026, 22.213], [8.849, 8.768, 23.976], [10.093, 0.836, 13.589], [10.413, 3.373, 17.825], [7.096, 4.806, 23.596], [7.078, 8.432, 19.861], [0.082, 6.887, 19.567], [8.835, 7.504, 20.408], [8.852, 0.709, 24.024], [0.169, 3.368, 19.973], [2.809, 10.382, 19.454], [1.813, 2.296, 20.324], [5.226, 7.684, 20.418], [7.703, 5.525, 16.228], [3.606, 8.799, 22.017], [5.091, 9.606, 15.906], [8.849, 7.394, 22.505], [5.568, 1.717, 12.241], [6.854, 5.988, 10.496], [10.132, 6.27, 17.732], [0.471, 0.777, 11.829], [4.298, 4.972, 13.857], [1.493, 9.683, 12.321], [9.134, 9.214, 15.893], [1.963, 6.292, 10.9], [9.032, 4.729, 13.9], [3.336, 6.168, 15.16], [8.713, 7.515, 12.968], [8.892, 4.088, 12.057], [8.382, 7.267, 10.358], [4.817, 3.964, 15.472], [7.203, 0.263, 17.063], [0.373, 7.342, 11.406], [8.881, 4.769, 17.729], [2.763, 8.805, 17.444], [2.818, 8.646, 14.416], [5.432, 9.215, 18.465]]}, "run_times": ["melt and quench of 2 cells with the learned potential PET-MAD, 64 runs (164 atoms): 2,399 to 5,592 s each on 4 vCPUs (AMD EPYC, Intel Xeon).", "r²SCAN relaxation, 123 runs (164 atoms): 128 to 1,615 s each on 16 vCPUs (AMD EPYC, Intel Xeon).", "HSE06 single point, 4 runs (164 atoms): 412 to 1,012 s each on 16 vCPUs (AMD EPYC, Intel Xeon)."]}